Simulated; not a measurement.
{"material": "amorphous Zr₀.₈Ti₀.₂O₁.₄₅N₀.₃₆ on 4H-SiC", "family": "amorphous insulators on GaN and silicon carbide", "design": {"channel": "4H-SiC", "host": "Zr", "guest": "Ti", "share": 0.2, "nitrogen": 0.2}, "what": "one periodic stack of amorphous Zr₀.₈Ti₀.₂O₁.₄₅N₀.₃₆ and 4H-SiC(0001), with two interfaces", "formula": "Ti7Zr28C120H24N16O58Si120", "method": "Quenched from the melt with the learned potential PET-MAD, and partly relaxed in r²SCAN with the channel's inner planes held. The barriers use this stack's line-up, HSE06 edges for the channel, and dielectric-dependent PBE0 edges for the vibrating glass. The channel is two mirrored halves, whose backs are capped with hydrogen and face each other across a gap.", "check_against_measurements": {"summary": "Barriers for holes were compared with 18 photoemission values from three groups, mostly of simple oxides on GaN. A change of insulator within one group's values was 0.63 eV off, against 1.03 eV for predicting no change, but among the metal oxides alone it was hardly better than predicting no change. Barriers for electrons failed the same check (1.6 eV off, no better than no change), and oxynitrides, the interface's own dipole and the other properties are unchecked.", "properties": {"barrier for holes": {"bar": "missed, with an error in a change of 0.63 eV, where 0.5 was allowed and predicting no change gives 1.03", "least_change_taken_as_resolved": "0.65 eV"}}, "failed": {"barrier for electrons": "an error in a change of 1.63 eV, against a bar of 0.50 and 1.60 for predicting no change"}}, "known_limit": "Against 12 measured cases on GaN and SiC, ten of this method's conduction edges were within about 0.8 eV, as often high as low. MgO's was about 3 eV too low, and that of an oxide of Al and Ti 1.5 eV too high. So a change in the barrier for electrons between insulators was no better than predicting none.", "caveats": ["By our own rule, a cell is partly crystallised if its cations' strongest Bragg peak is over half a perfect crystal's. Glassy ones have 0.15 to 0.4 of it, and some lie between.", "The hybrid's gaps of these glasses can miss those of real films by about 2 eV either way. Silica's is 9.9 eV against a measured 8.9 (Afanas'ev and Stesmans, 2000), and MgO's barriers on GaN are 2.3 eV for holes and 0.1 for electrons, against a measured 1.2 and 2.8 (Supardan and colleagues, 2019)."], "quench_ps": 13.8, "partly_crystallised": false, "strongest_bragg_peak_of_the_cations": 0.3, "barriers_ev": {"electrons": 0.012, "holes": 0.977}, "r2scan_gap_at_one_k_point_ev": 1.863, "largest_force_left_ev_angstrom": 0.608, "structure_from_learned_potential": {"lattice_angstrom": [[9.228, 5.328, 0.0], [-9.228, 5.328, 0.0], [0.0, 0.0, 43.613]], "sites_fractional": [["Si", 0.0048, 0.5049, 0.6269], ["Si", 0.1677, 0.8389, 0.6287], ["Si", 0.999, 0.0043, 0.629], ["Si", 0.1664, 0.3359, 0.6285], ["Si", 0.3338, 0.6686, 0.6291], ["Si", 0.3359, 0.1708, 0.628], ["Si", 0.5003, 0.5006, 0.6298], ["Si", 0.667, 0.832, 0.6279], ["Si", 0.5043, 0.0036, 0.6281], ["Si", 0.6653, 0.3323, 0.6281], ["Si", 0.8334, 0.6681, 0.6292], ["Si", 0.8326, 0.1713, 0.6285], ["C", 0.1697, 0.6726, 0.6137], ["C", 0.3361, 0.0036, 0.6145], ["C", 0.1672, 0.1681, 0.6144], ["C", 0.3343, 0.502, 0.6145], ["C", 0.501, 0.8347, 0.6142], ["C", 0.5007, 0.3356, 0.614], ["C", 0.6665, 0.6661, 0.614], ["C", 0.833, 0.0022, 0.6147], ["C", 0.6673, 0.1688, 0.6132], ["C", 0.834, 0.5008, 0.6143], ["C", 0.9997, 0.8373, 0.6148], ["C", 0.0008, 0.3358, 0.6136], ["Si", 0.1674, 0.6678, 0.5706], ["Si", 0.3339, 0.0006, 0.5708], ["Si", 0.1667, 0.1667, 0.5708], ["Si", 0.3336, 0.5005, 0.571], ["Si", 0.5, 0.8333, 0.5708], ["Si", 0.5, 0.3339, 0.5707], ["Si", 0.6662, 0.6662, 0.5708], ["Si", 0.8333, 0.0002, 0.5709], ["Si", 0.6668, 0.1671, 0.5704], ["Si", 0.8331, 0.4999, 0.5708], ["Si", 0.9997, 0.8341, 0.571], ["Si", 0.0001, 0.3338, 0.5705], ["C", 0.1667, 0.5, 0.5563], ["C", 0.3333, 0.8333, 0.5563], ["C", 0.1667, 1.0, 0.5563], ["C", 0.3333, 0.3333, 0.5563], ["C", 0.5, 0.6667, 0.5563], ["C", 0.5, 0.1667, 0.5563], ["C", 0.6667, 0.5, 0.5563], ["C", 0.8333, 0.8333, 0.5563], ["C", 0.6667, 1.0, 0.5563], ["C", 0.8333, 0.3333, 0.5563], ["C", 0.0, 0.6667, 0.5563], ["C", 0.0, 0.1667, 0.5563], ["Si", 0.1667, 0.5, 0.5129], ["Si", 0.3333, 0.8333, 0.5129], ["Si", 0.1667, 1.0, 0.5129], ["Si", 0.3333, 0.3333, 0.5129], ["Si", 0.5, 0.6667, 0.5129], ["Si", 0.5, 0.1667, 0.5129], ["Si", 0.6667, 0.5, 0.5129], ["Si", 0.8333, 0.8333, 0.5129], ["Si", 0.6667, 1.0, 0.5129], ["Si", 0.8333, 0.3333, 0.5129], ["Si", 0.0, 0.6667, 0.5129], ["Si", 0.0, 0.1667, 0.5129], ["C", 0.1667, 0.6667, 0.4984], ["C", 0.3333, 0.0, 0.4984], ["C", 0.1667, 0.1667, 0.4984], ["C", 0.3333, 0.5, 0.4984], ["C", 0.5, 0.8333, 0.4984], ["C", 0.5, 0.3333, 0.4984], ["C", 0.6667, 0.6667, 0.4984], ["C", 0.8333, 0.0, 0.4984], ["C", 0.6667, 0.1667, 0.4984], ["C", 0.8333, 0.5, 0.4984], ["C", 0.0, 0.8333, 0.4984], ["C", 0.0, 0.3333, 0.4984], ["Si", 0.1667, 0.6667, 0.4551], ["Si", 0.3333, 0.0, 0.4551], ["Si", 0.1667, 0.1667, 0.4551], ["Si", 0.3333, 0.5, 0.4551], ["Si", 0.5, 0.8333, 0.4551], ["Si", 0.5, 0.3333, 0.4551], ["Si", 0.6667, 0.6667, 0.4551], ["Si", 0.8333, 0.0, 0.4551], ["Si", 0.6667, 0.1667, 0.4551], ["Si", 0.8333, 0.5, 0.4551], ["Si", 0.0, 0.8333, 0.4551], ["Si", 0.0, 0.3333, 0.4551], ["C", 1.0, 0.5, 0.4409], ["C", 0.1667, 0.8333, 0.4409], ["C", 0.0, 0.0, 0.4409], ["C", 0.1667, 0.3333, 0.4409], ["C", 0.3333, 0.6667, 0.4409], ["C", 0.3333, 0.1667, 0.4409], ["C", 0.5, 0.5, 0.4409], ["C", 0.6667, 0.8333, 0.4409], ["C", 0.5, 1.0, 0.4409], ["C", 0.6667, 0.3333, 0.4409], ["C", 0.8333, 0.6667, 0.4409], ["C", 0.8333, 0.1667, 0.4409], ["Si", 1.0, 0.5, 0.3974], ["Si", 0.1667, 0.8333, 0.3974], ["Si", 0.0, 0.0, 0.3974], ["Si", 0.1667, 0.3333, 0.3974], ["Si", 0.3333, 0.6667, 0.3974], ["Si", 0.3333, 0.1667, 0.3974], ["Si", 0.5, 0.5, 0.3974], ["Si", 0.6667, 0.8333, 0.3974], ["Si", 0.5, 1.0, 0.3974], ["Si", 0.6667, 0.3333, 0.3974], ["Si", 0.8333, 0.6667, 0.3974], ["Si", 0.8333, 0.1667, 0.3974], ["C", 0.1667, 0.6667, 0.383], ["C", 0.3333, 0.0, 0.383], ["C", 0.1667, 0.1667, 0.383], ["C", 0.3333, 0.5, 0.383], ["C", 0.5, 0.8333, 0.383], ["C", 0.5, 0.3333, 0.383], ["C", 0.6667, 0.6667, 0.383], ["C", 0.8333, 0.0, 0.383], ["C", 0.6667, 0.1667, 0.383], ["C", 0.8333, 0.5, 0.383], ["C", 0.0, 0.8333, 0.383], ["C", 0.0, 0.3333, 0.383], ["H", 0.1667, 0.6667, 0.3584], ["H", 0.3333, 0.0, 0.3584], ["H", 0.1667, 0.1667, 0.3584], ["H", 0.3333, 0.5, 0.3584], ["H", 0.5, 0.8333, 0.3584], ["H", 0.5, 0.3333, 0.3584], ["H", 0.6667, 0.6667, 0.3584], ["H", 0.8333, 0.0, 0.3584], ["H", 0.6667, 0.1667, 0.3584], ["H", 0.8333, 0.5, 0.3584], ["H", 0.0, 0.8333, 0.3584], ["H", 0.0, 0.3333, 0.3584], ["Si", 0.0035, 0.5002, 0.0006], ["Si", 0.1659, 0.8258, 0.9975], ["Si", 0.005, 0.0036, 0.0004], ["Si", 0.1736, 0.3348, 0.999], ["Si", 0.3375, 0.6657, 0.0009], ["Si", 0.3347, 0.1615, 0.0004], ["Si", 0.5043, 0.5, 0.9999], ["Si", 0.6728, 0.8342, 0.0002], ["Si", 0.5029, 0.0003, 0.999], ["Si", 0.6696, 0.3331, 0.9993], ["Si", 0.8368, 0.6671, 0.0017], ["Si", 0.8354, 0.1633, 0.0008], ["C", 0.1694, 0.6655, 0.0145], ["C", 0.3325, 0.9941, 0.0135], ["C", 0.1712, 0.1684, 0.0143], ["C", 0.3373, 0.4988, 0.0145], ["C", 0.5045, 0.8345, 0.0137], ["C", 0.502, 0.331, 0.0137], ["C", 0.6686, 0.6661, 0.015], ["C", 0.8376, 0.9998, 0.0153], ["C", 0.6694, 0.1672, 0.0141], ["C", 0.8353, 0.4982, 0.0147], ["C", 0.0049, 0.8353, 0.0136], ["C", 0.0043, 0.3323, 0.0136], ["Si", 0.1671, 0.667, 0.0577], ["Si", 0.3327, 0.9983, 0.0572], ["Si", 0.1675, 0.1673, 0.0577], ["Si", 0.3338, 0.4994, 0.0577], ["Si", 0.5009, 0.8338, 0.0574], ["Si", 0.5005, 0.333, 0.0575], ["Si", 0.6666, 0.6666, 0.0579], ["Si", 0.834, 0.9999, 0.0581], ["Si", 0.6669, 0.1669, 0.0575], ["Si", 0.8333, 0.4992, 0.0579], ["Si", 0.0015, 0.8341, 0.0574], ["Si", 0.0011, 0.3333, 0.0574], ["C", 0.1667, 0.5, 0.072], ["C", 0.3333, 0.8333, 0.072], ["C", 0.1667, 1.0, 0.072], ["C", 0.3333, 0.3333, 0.072], ["C", 0.5, 0.6667, 0.072], ["C", 0.5, 0.1667, 0.072], ["C", 0.6667, 0.5, 0.072], ["C", 0.8333, 0.8333, 0.072], ["C", 0.6667, 1.0, 0.072], ["C", 0.8333, 0.3333, 0.072], ["C", 0.0, 0.6667, 0.072], ["C", 0.0, 0.1667, 0.072], ["Si", 0.1667, 0.5, 0.1155], ["Si", 0.3333, 0.8333, 0.1155], ["Si", 0.1667, 1.0, 0.1155], ["Si", 0.3333, 0.3333, 0.1155], ["Si", 0.5, 0.6667, 0.1155], ["Si", 0.5, 0.1667, 0.1155], ["Si", 0.6667, 0.5, 0.1155], ["Si", 0.8333, 0.8333, 0.1155], ["Si", 0.6667, 1.0, 0.1155], ["Si", 0.8333, 0.3333, 0.1155], ["Si", 0.0, 0.6667, 0.1155], ["Si", 0.0, 0.1667, 0.1155], ["C", 0.1667, 0.6667, 0.1299], ["C", 0.3333, 0.0, 0.1299], ["C", 0.1667, 0.1667, 0.1299], ["C", 0.3333, 0.5, 0.1299], ["C", 0.5, 0.8333, 0.1299], ["C", 0.5, 0.3333, 0.1299], ["C", 0.6667, 0.6667, 0.1299], ["C", 0.8333, 0.0, 0.1299], ["C", 0.6667, 0.1667, 0.1299], ["C", 0.8333, 0.5, 0.1299], ["C", 0.0, 0.8333, 0.1299], ["C", 0.0, 0.3333, 0.1299], ["Si", 0.1667, 0.6667, 0.1732], ["Si", 0.3333, 0.0, 0.1732], ["Si", 0.1667, 0.1667, 0.1732], ["Si", 0.3333, 0.5, 0.1732], ["Si", 0.5, 0.8333, 0.1732], ["Si", 0.5, 0.3333, 0.1732], ["Si", 0.6667, 0.6667, 0.1732], ["Si", 0.8333, 0.0, 0.1732], ["Si", 0.6667, 0.1667, 0.1732], ["Si", 0.8333, 0.5, 0.1732], ["Si", 0.0, 0.8333, 0.1732], ["Si", 0.0, 0.3333, 0.1732], ["C", 1.0, 0.5, 0.1875], ["C", 0.1667, 0.8333, 0.1875], ["C", 0.0, 0.0, 0.1875], ["C", 0.1667, 0.3333, 0.1875], ["C", 0.3333, 0.6667, 0.1875], ["C", 0.3333, 0.1667, 0.1875], ["C", 0.5, 0.5, 0.1875], ["C", 0.6667, 0.8333, 0.1875], ["C", 0.5, 1.0, 0.1875], ["C", 0.6667, 0.3333, 0.1875], ["C", 0.8333, 0.6667, 0.1875], ["C", 0.8333, 0.1667, 0.1875], ["Si", 1.0, 0.5, 0.2309], ["Si", 0.1667, 0.8333, 0.2309], ["Si", 0.0, 0.0, 0.2309], ["Si", 0.1667, 0.3333, 0.2309], ["Si", 0.3333, 0.6667, 0.2309], ["Si", 0.3333, 0.1667, 0.2309], ["Si", 0.5, 0.5, 0.2309], ["Si", 0.6667, 0.8333, 0.2309], ["Si", 0.5, 1.0, 0.2309], ["Si", 0.6667, 0.3333, 0.2309], ["Si", 0.8333, 0.6667, 0.2309], ["Si", 0.8333, 0.1667, 0.2309], ["C", 0.1667, 0.6667, 0.2454], ["C", 0.3333, 0.0, 0.2454], ["C", 0.1667, 0.1667, 0.2454], ["C", 0.3333, 0.5, 0.2454], ["C", 0.5, 0.8333, 0.2454], ["C", 0.5, 0.3333, 0.2454], ["C", 0.6667, 0.6667, 0.2454], ["C", 0.8333, 0.0, 0.2454], ["C", 0.6667, 0.1667, 0.2454], ["C", 0.8333, 0.5, 0.2454], ["C", 0.0, 0.8333, 0.2454], ["C", 0.0, 0.3333, 0.2454], ["H", 0.1667, 0.6667, 0.2699], ["H", 0.3333, 0.0, 0.2699], ["H", 0.1667, 0.1667, 0.2699], ["H", 0.3333, 0.5, 0.2699], ["H", 0.5, 0.8333, 0.2699], ["H", 0.5, 0.3333, 0.2699], ["H", 0.6667, 0.6667, 0.2699], ["H", 0.8333, 0.0, 0.2699], ["H", 0.6667, 0.1667, 0.2699], ["H", 0.8333, 0.5, 0.2699], ["H", 0.0, 0.8333, 0.2699], ["H", 0.0, 0.3333, 0.2699], ["O", 0.5226, 0.8352, 0.7826], ["Zr", 0.7804, 0.6022, 0.802], ["O", 0.9118, 0.1729, 0.9061], ["O", 0.6706, 0.3372, 0.9605], ["O", 0.86, 0.5089, 0.9177], ["O", 0.6619, 0.8201, 0.666], ["Zr", 0.8426, 0.4986, 0.6903], ["O", 0.0384, 0.3569, 0.7899], ["O", 0.0033, 0.4989, 0.963], ["N", 0.1862, 0.8791, 0.8399], ["Ti", 0.0469, 0.3293, 0.8758], ["O", 0.0165, 0.5225, 0.6647], ["N", 0.8293, 0.6646, 0.668], ["Zr", 0.7071, 0.0751, 0.8731], ["O", 0.6716, 0.709, 0.7883], ["O", 0.6367, 0.491, 0.8878], ["O", 0.3507, 0.7014, 0.8381], ["O", 0.1634, 0.6328, 0.7798], ["O", 0.3903, 0.2352, 0.8437], ["Zr", 0.1683, 0.0116, 0.6926], ["Zr", 0.1793, 0.7002, 0.6955], ["O", 0.0015, 0.6084, 0.7221], ["Zr", 0.8391, 0.9571, 0.9306], ["Zr", 0.007, 0.1694, 0.8103], ["Zr", 0.6629, 0.3246, 0.7558], ["N", 0.8308, 0.1792, 0.6678], ["O", 0.7197, 0.3967, 0.8345], ["Zr", 0.1965, 0.1781, 0.9314], ["O", 0.6752, 0.9059, 0.8987], ["O", 0.149, 0.7956, 0.9597], ["O", 0.6716, 0.008, 0.7214], ["O", 0.9637, 0.774, 0.7888], ["N", 0.5064, 0.684, 0.7236], ["Zr", 0.0283, 0.879, 0.867], ["N", 0.5456, 0.3815, 0.7857], ["O", 0.7943, 0.7555, 0.9128], ["O", 0.3601, 0.0373, 0.7882], ["O", 0.3361, 0.6533, 0.964], ["Ti", 0.9918, 0.1932, 0.6887], ["O", 0.3529, 0.9847, 0.9014], ["O", 0.0202, 0.4817, 0.8545], ["N", 0.4959, 0.491, 0.6696], ["O", 0.3275, 0.1488, 0.9626], ["Zr", 0.8394, 0.5191, 0.8697], ["Ti", 0.3665, 0.0122, 0.7452], ["O", 0.8516, 0.4854, 0.7748], ["Zr", 0.658, 0.7114, 0.8756], ["O", 0.3613, 0.3488, 0.7246], ["Zr", 0.6871, 0.541, 0.9349], ["Zr", 0.5345, 0.1991, 0.8196], ["O", 0.5197, 0.5646, 0.8416], ["O", 0.4003, 0.2638, 0.9111], ["O", 0.8612, 0.0408, 0.7818], ["O", 0.8194, 0.8324, 0.7269], ["Zr", 0.3608, 0.3611, 0.7718], ["O", 0.5159, 0.503, 0.9622], ["Zr", 0.5147, 0.846, 0.6944], ["Ti", 0.0863, 0.6573, 0.928], ["N", 0.6804, 0.2113, 0.9026], ["Zr", 0.354, 0.6928, 0.7565], ["N", 0.5037, 0.1762, 0.7209], ["Zr", 0.1405, 0.9566, 0.7982], ["Ti", 0.5053, 0.3236, 0.6939], ["O", 0.6462, 0.1787, 0.7849], ["Zr", 0.8565, 0.3123, 0.9325], ["Zr", 0.6875, 0.6778, 0.6982], ["O", 0.3377, 0.1743, 0.6668], ["O", 0.19, 0.3379, 0.9603], ["O", 0.1889, 0.1818, 0.7882], ["N", 0.8391, 0.6942, 0.8498], ["O", 0.0301, 0.0098, 0.8319], ["O", 0.5222, 0.0299, 0.849], ["O", 0.0524, 0.7285, 0.8927], ["N", 0.3328, 0.6705, 0.6689], ["N", 0.1691, 0.8531, 0.6683], ["Zr", 0.0009, 0.4364, 0.7498], ["O", 0.6962, 0.8465, 0.9632], ["O", 0.4683, 0.5883, 0.9015], ["Zr", 0.2937, 0.5377, 0.9266], ["O", 0.2008, 0.5363, 0.7258], ["O", 0.6568, 0.8504, 0.8419], ["O", 0.8341, 0.1557, 0.9632], ["O", 0.5214, 0.0082, 0.6658], ["Zr", 0.1679, 0.5332, 0.8191], ["Zr", 0.7166, 0.8871, 0.7567], ["N", 0.351, 0.8412, 0.7251], ["N", 0.6541, 0.319, 0.6681], ["O", 0.0217, 0.2571, 0.7267], ["O", 0.0627, 0.4457, 0.912], ["O", 0.895, 0.188, 0.8484], ["N", 0.8109, 0.3232, 0.7217], ["O", 0.3521, 0.5362, 0.7894], ["O", 0.2156, 0.3353, 0.8985], ["O", 0.0147, 0.0248, 0.9625], ["O", 0.8367, 0.6629, 0.9647], ["Ti", 0.6845, 0.1723, 0.6967], ["O", 0.0504, 0.0184, 0.9036], ["Zr", 0.3239, 0.4828, 0.6956], ["Zr", 0.3206, 0.8506, 0.8669], ["Zr", 0.4887, 0.1355, 0.9283], ["N", 0.1895, 0.9877, 0.7371], ["O", 0.2638, 0.6965, 0.9077], ["O", 0.5055, 0.0161, 0.9621], ["O", 0.1796, 0.3618, 0.8431], ["Ti", 0.5303, 0.7163, 0.8157], ["Zr", 0.406, 0.3816, 0.8715], ["N", 0.1574, 0.3312, 0.6678], ["O", 0.004, 0.0239, 0.6684], ["O", 0.6651, 0.4852, 0.7176]]}, "structure_after_r2scan": {"lattice_angstrom": [[9.228, 5.328, 0.0], [-9.228, 5.328, 0.0], [0.0, 0.0, 43.613]], "sites_fractional": [["Si", 0.0006, 0.5035, 0.627], ["Si", 0.1652, 0.8385, 0.6292], ["Si", 0.9981, 0.0031, 0.6296], ["Si", 0.1615, 0.3336, 0.6282], ["Si", 0.3286, 0.6671, 0.6293], ["Si", 0.3325, 0.1696, 0.6265], ["Si", 0.4959, 0.4994, 0.6295], ["Si", 0.663, 0.8308, 0.6284], ["Si", 0.5009, 0.0018, 0.6279], ["Si", 0.6611, 0.3297, 0.6277], ["Si", 0.8297, 0.6668, 0.6296], ["Si", 0.8293, 0.1697, 0.6287], ["C", 0.1657, 0.6713, 0.6139], ["C", 0.3334, 0.0022, 0.6142], ["C", 0.1639, 0.1668, 0.614], ["C", 0.3301, 0.5008, 0.6145], ["C", 0.4977, 0.833, 0.6143], ["C", 0.498, 0.3351, 0.6134], ["C", 0.6635, 0.6658, 0.6142], ["C", 0.8312, 0.0008, 0.6154], ["C", 0.6643, 0.1667, 0.6131], ["C", 0.8305, 0.4995, 0.6143], ["C", 0.9972, 0.8359, 0.6151], ["C", 0.9971, 0.3349, 0.6135], ["Si", 0.1668, 0.6677, 0.5707], ["Si", 0.3333, 1.0, 0.5707], ["Si", 0.1658, 0.1664, 0.5706], ["Si", 0.3329, 0.5003, 0.571], ["Si", 0.4994, 0.8328, 0.5708], ["Si", 0.4998, 0.334, 0.5704], ["Si", 0.6659, 0.6661, 0.5709], ["Si", 0.8331, 0.9999, 0.5712], ["Si", 0.6665, 0.1667, 0.5703], ["Si", 0.8325, 0.4997, 0.5708], ["Si", 0.9993, 0.8339, 0.5712], ["Si", 0.9994, 0.3336, 0.5705], ["C", 0.1667, 0.5, 0.5563], ["C", 0.3333, 0.8333, 0.5563], ["C", 0.1667, 1.0, 0.5563], ["C", 0.3333, 0.3333, 0.5563], ["C", 0.5, 0.6667, 0.5563], ["C", 0.5, 0.1667, 0.5563], ["C", 0.6667, 0.5, 0.5563], ["C", 0.8333, 0.8333, 0.5563], ["C", 0.6667, 1.0, 0.5563], ["C", 0.8333, 0.3333, 0.5563], ["C", 0.0, 0.6667, 0.5563], ["C", 0.0, 0.1667, 0.5563], ["Si", 0.1667, 0.5, 0.5129], ["Si", 0.3333, 0.8333, 0.5129], ["Si", 0.1667, 1.0, 0.5129], ["Si", 0.3333, 0.3333, 0.5129], ["Si", 0.5, 0.6667, 0.5129], ["Si", 0.5, 0.1667, 0.5129], ["Si", 0.6667, 0.5, 0.5129], ["Si", 0.8333, 0.8333, 0.5129], ["Si", 0.6667, 1.0, 0.5129], ["Si", 0.8333, 0.3333, 0.5129], ["Si", 0.0, 0.6667, 0.5129], ["Si", 0.0, 0.1667, 0.5129], ["C", 0.1667, 0.6667, 0.4984], ["C", 0.3333, 0.0, 0.4984], ["C", 0.1667, 0.1667, 0.4984], ["C", 0.3333, 0.5, 0.4984], ["C", 0.5, 0.8333, 0.4984], ["C", 0.5, 0.3333, 0.4984], ["C", 0.6667, 0.6667, 0.4984], ["C", 0.8333, 0.0, 0.4984], ["C", 0.6667, 0.1667, 0.4984], ["C", 0.8333, 0.5, 0.4984], ["C", 0.0, 0.8333, 0.4984], ["C", 0.0, 0.3333, 0.4984], ["Si", 0.1667, 0.6667, 0.4551], ["Si", 0.3333, 0.0, 0.4551], ["Si", 0.1667, 0.1667, 0.4551], ["Si", 0.3333, 0.5, 0.4551], ["Si", 0.5, 0.8333, 0.4551], ["Si", 0.5, 0.3333, 0.4551], ["Si", 0.6667, 0.6667, 0.4551], ["Si", 0.8333, 0.0, 0.4551], ["Si", 0.6667, 0.1667, 0.4551], ["Si", 0.8333, 0.5, 0.4551], ["Si", 0.0, 0.8333, 0.4551], ["Si", 0.0, 0.3333, 0.4551], ["C", 1.0, 0.5, 0.4409], ["C", 0.1667, 0.8333, 0.4409], ["C", 0.0, 0.0, 0.4409], ["C", 0.1667, 0.3333, 0.4409], ["C", 0.3333, 0.6667, 0.4409], ["C", 0.3333, 0.1667, 0.4409], ["C", 0.5, 0.5, 0.4409], ["C", 0.6667, 0.8333, 0.4409], ["C", 0.5, 1.0, 0.4409], ["C", 0.6667, 0.3333, 0.4409], ["C", 0.8333, 0.6667, 0.4409], ["C", 0.8333, 0.1667, 0.4409], ["Si", 1.0, 0.5, 0.3974], ["Si", 0.1667, 0.8333, 0.3974], ["Si", 0.0, 0.0, 0.3974], ["Si", 0.1667, 0.3333, 0.3974], ["Si", 0.3333, 0.6667, 0.3974], ["Si", 0.3333, 0.1667, 0.3974], ["Si", 0.5, 0.5, 0.3974], ["Si", 0.6667, 0.8333, 0.3974], ["Si", 0.5, 1.0, 0.3974], ["Si", 0.6667, 0.3333, 0.3974], ["Si", 0.8333, 0.6667, 0.3974], ["Si", 0.8333, 0.1667, 0.3974], ["C", 0.1667, 0.6667, 0.383], ["C", 0.3333, 0.0, 0.383], ["C", 0.1667, 0.1667, 0.383], ["C", 0.3333, 0.5, 0.383], ["C", 0.5, 0.8333, 0.383], ["C", 0.5, 0.3333, 0.383], ["C", 0.6667, 0.6667, 0.383], ["C", 0.8333, 0.0, 0.383], ["C", 0.6667, 0.1667, 0.383], ["C", 0.8333, 0.5, 0.383], ["C", 0.0, 0.8333, 0.383], ["C", 0.0, 0.3333, 0.383], ["H", 0.1667, 0.6667, 0.3584], ["H", 0.3333, 0.0, 0.3584], ["H", 0.1667, 0.1667, 0.3584], ["H", 0.3333, 0.5, 0.3584], ["H", 0.5, 0.8333, 0.3584], ["H", 0.5, 0.3333, 0.3584], ["H", 0.6667, 0.6667, 0.3584], ["H", 0.8333, 0.0, 0.3584], ["H", 0.6667, 0.1667, 0.3584], ["H", 0.8333, 0.5, 0.3584], ["H", 0.0, 0.8333, 0.3584], ["H", 0.0, 0.3333, 0.3584], ["Si", 0.0026, 0.5001, 0.0004], ["Si", 0.1665, 0.8284, 0.9996], ["Si", 1.0, 0.0007, 0.0003], ["Si", 0.1706, 0.3326, 0.9992], ["Si", 0.3354, 0.6638, 0.0], ["Si", 0.3322, 0.1613, 0.0001], ["Si", 0.5034, 0.4991, 0.9999], ["Si", 0.6693, 0.8328, 0.0004], ["Si", 0.5015, 0.0009, 0.9993], ["Si", 0.6679, 0.3325, 0.9997], ["Si", 0.8373, 0.6679, 0.0017], ["Si", 0.8332, 0.1634, 0.001], ["C", 0.1687, 0.6648, 0.0146], ["C", 0.3327, 0.9961, 0.014], ["C", 0.168, 0.1661, 0.0141], ["C", 0.3359, 0.4977, 0.0142], ["C", 0.5013, 0.8332, 0.0134], ["C", 0.5001, 0.3302, 0.0136], ["C", 0.6682, 0.6658, 0.0148], ["C", 0.8345, 0.9991, 0.0152], ["C", 0.6681, 0.167, 0.0144], ["C", 0.8346, 0.4985, 0.0146], ["C", 0.0033, 0.8353, 0.0143], ["C", 0.0029, 0.3324, 0.0136], ["Si", 0.167, 0.6665, 0.0577], ["Si", 0.3329, 0.9988, 0.0574], ["Si", 0.1669, 0.1667, 0.0576], ["Si", 0.3337, 0.4993, 0.0575], ["Si", 0.5001, 0.8334, 0.0572], ["Si", 0.5, 0.3326, 0.0574], ["Si", 0.6666, 0.6664, 0.0578], ["Si", 0.8335, 0.9997, 0.058], ["Si", 0.6667, 0.1669, 0.0576], ["Si", 0.8332, 0.4992, 0.0578], ["Si", 0.0008, 0.8341, 0.0577], ["Si", 0.0008, 0.3332, 0.0574], ["C", 0.1667, 0.5, 0.072], ["C", 0.3333, 0.8333, 0.072], ["C", 0.1667, 1.0, 0.072], ["C", 0.3333, 0.3333, 0.072], ["C", 0.5, 0.6667, 0.072], ["C", 0.5, 0.1667, 0.072], ["C", 0.6667, 0.5, 0.072], ["C", 0.8333, 0.8333, 0.072], ["C", 0.6667, 1.0, 0.072], ["C", 0.8333, 0.3333, 0.072], ["C", 0.0, 0.6667, 0.072], ["C", 0.0, 0.1667, 0.072], ["Si", 0.1667, 0.5, 0.1155], ["Si", 0.3333, 0.8333, 0.1155], ["Si", 0.1667, 1.0, 0.1155], ["Si", 0.3333, 0.3333, 0.1155], ["Si", 0.5, 0.6667, 0.1155], ["Si", 0.5, 0.1667, 0.1155], ["Si", 0.6667, 0.5, 0.1155], ["Si", 0.8333, 0.8333, 0.1155], ["Si", 0.6667, 1.0, 0.1155], ["Si", 0.8333, 0.3333, 0.1155], ["Si", 0.0, 0.6667, 0.1155], ["Si", 0.0, 0.1667, 0.1155], ["C", 0.1667, 0.6667, 0.1299], ["C", 0.3333, 0.0, 0.1299], ["C", 0.1667, 0.1667, 0.1299], ["C", 0.3333, 0.5, 0.1299], ["C", 0.5, 0.8333, 0.1299], ["C", 0.5, 0.3333, 0.1299], ["C", 0.6667, 0.6667, 0.1299], ["C", 0.8333, 0.0, 0.1299], ["C", 0.6667, 0.1667, 0.1299], ["C", 0.8333, 0.5, 0.1299], ["C", 0.0, 0.8333, 0.1299], ["C", 0.0, 0.3333, 0.1299], ["Si", 0.1667, 0.6667, 0.1732], ["Si", 0.3333, 0.0, 0.1732], ["Si", 0.1667, 0.1667, 0.1732], ["Si", 0.3333, 0.5, 0.1732], ["Si", 0.5, 0.8333, 0.1732], ["Si", 0.5, 0.3333, 0.1732], ["Si", 0.6667, 0.6667, 0.1732], ["Si", 0.8333, 0.0, 0.1732], ["Si", 0.6667, 0.1667, 0.1732], ["Si", 0.8333, 0.5, 0.1732], ["Si", 0.0, 0.8333, 0.1732], ["Si", 0.0, 0.3333, 0.1732], ["C", 1.0, 0.5, 0.1875], ["C", 0.1667, 0.8333, 0.1875], ["C", 0.0, 0.0, 0.1875], ["C", 0.1667, 0.3333, 0.1875], ["C", 0.3333, 0.6667, 0.1875], ["C", 0.3333, 0.1667, 0.1875], ["C", 0.5, 0.5, 0.1875], ["C", 0.6667, 0.8333, 0.1875], ["C", 0.5, 1.0, 0.1875], ["C", 0.6667, 0.3333, 0.1875], ["C", 0.8333, 0.6667, 0.1875], ["C", 0.8333, 0.1667, 0.1875], ["Si", 1.0, 0.5, 0.2309], ["Si", 0.1667, 0.8333, 0.2309], ["Si", 0.0, 0.0, 0.2309], ["Si", 0.1667, 0.3333, 0.2309], ["Si", 0.3333, 0.6667, 0.2309], ["Si", 0.3333, 0.1667, 0.2309], ["Si", 0.5, 0.5, 0.2309], ["Si", 0.6667, 0.8333, 0.2309], ["Si", 0.5, 1.0, 0.2309], ["Si", 0.6667, 0.3333, 0.2309], ["Si", 0.8333, 0.6667, 0.2309], ["Si", 0.8333, 0.1667, 0.2309], ["C", 0.1667, 0.6667, 0.2454], ["C", 0.3333, 0.0, 0.2454], ["C", 0.1667, 0.1667, 0.2454], ["C", 0.3333, 0.5, 0.2454], ["C", 0.5, 0.8333, 0.2454], ["C", 0.5, 0.3333, 0.2454], ["C", 0.6667, 0.6667, 0.2454], ["C", 0.8333, 0.0, 0.2454], ["C", 0.6667, 0.1667, 0.2454], ["C", 0.8333, 0.5, 0.2454], ["C", 0.0, 0.8333, 0.2454], ["C", 0.0, 0.3333, 0.2454], ["H", 0.1667, 0.6667, 0.2699], ["H", 0.3333, 0.0, 0.2699], ["H", 0.1667, 0.1667, 0.2699], ["H", 0.3333, 0.5, 0.2699], ["H", 0.5, 0.8333, 0.2699], ["H", 0.5, 0.3333, 0.2699], ["H", 0.6667, 0.6667, 0.2699], ["H", 0.8333, 0.0, 0.2699], ["H", 0.6667, 0.1667, 0.2699], ["H", 0.8333, 0.5, 0.2699], ["H", 0.0, 0.8333, 0.2699], ["H", 0.0, 0.3333, 0.2699], ["O", 0.4914, 0.8085, 0.7839], ["Zr", 0.7553, 0.5859, 0.804], ["O", 0.8639, 0.1506, 0.9063], ["O", 0.6711, 0.3385, 0.9606], ["O", 0.8618, 0.5219, 0.9155], ["O", 0.652, 0.8173, 0.6665], ["Zr", 0.8308, 0.4912, 0.69], ["O", 0.9996, 0.3312, 0.7902], ["O", 0.0025, 0.5006, 0.9625], ["N", 0.1466, 0.8583, 0.8426], ["Ti", 0.0058, 0.2982, 0.876], ["O", 0.0075, 0.5197, 0.6649], ["N", 0.8223, 0.6611, 0.6686], ["Zr", 0.6544, 0.056, 0.8756], ["O", 0.6412, 0.6839, 0.7893], ["O", 0.5939, 0.4625, 0.8914], ["O", 0.3091, 0.6775, 0.8392], ["O", 0.1339, 0.6077, 0.78], ["O", 0.3497, 0.2102, 0.8412], ["Zr", 0.1816, 0.0213, 0.6936], ["Zr", 0.164, 0.6952, 0.6961], ["O", 0.9856, 0.5988, 0.7227], ["Zr", 0.8148, 0.9507, 0.9292], ["Zr", 0.9605, 0.1416, 0.812], ["Zr", 0.6352, 0.3236, 0.7538], ["N", 0.8252, 0.1753, 0.6681], ["O", 0.6706, 0.3597, 0.8311], ["Zr", 0.17, 0.1571, 0.9314], ["O", 0.6429, 0.8855, 0.8988], ["O", 0.1562, 0.8082, 0.9619], ["O", 0.6546, 0.9995, 0.7216], ["O", 0.9338, 0.7551, 0.7896], ["N", 0.4908, 0.6764, 0.7237], ["Zr", 0.9819, 0.8513, 0.8684], ["N", 0.491, 0.3427, 0.7826], ["O", 0.7714, 0.7437, 0.9111], ["O", 0.315, 0.9893, 0.7913], ["O", 0.3297, 0.6457, 0.9631], ["Ti", 0.984, 0.1858, 0.6888], ["O", 0.4148, 0.9708, 0.9], ["O", 0.9773, 0.4519, 0.8547], ["N", 0.4872, 0.489, 0.6691], ["O", 0.3234, 0.1501, 0.9622], ["Zr", 0.7755, 0.4544, 0.8694], ["Ti", 0.3697, 0.0097, 0.7485], ["O", 0.8202, 0.4645, 0.7759], ["Zr", 0.6148, 0.6846, 0.8773], ["O", 0.3368, 0.3331, 0.7217], ["Zr", 0.6898, 0.544, 0.9356], ["Zr", 0.4846, 0.1649, 0.8161], ["O", 0.4847, 0.5344, 0.842], ["O", 0.3487, 0.2022, 0.906], ["O", 0.8178, 0.02, 0.7826], ["O", 0.7978, 0.8163, 0.7288], ["Zr", 0.3073, 0.3225, 0.7689], ["O", 0.5192, 0.5003, 0.9622], ["Zr", 0.4976, 0.8391, 0.6947], ["Ti", 0.0722, 0.6746, 0.9307], ["N", 0.6721, 0.236, 0.9002], ["Zr", 0.3267, 0.6729, 0.7569], ["N", 0.4866, 0.168, 0.7174], ["Zr", 0.1069, 0.9369, 0.8008], ["Ti", 0.4951, 0.3166, 0.6916], ["O", 0.5727, 0.1365, 0.7754], ["Zr", 0.8429, 0.3128, 0.9332], ["Zr", 0.676, 0.6724, 0.6976], ["O", 0.3347, 0.1766, 0.6648], ["O", 0.181, 0.33, 0.9605], ["O", 0.141, 0.1506, 0.7897], ["N", 0.8041, 0.6512, 0.8517], ["O", 0.982, 0.9804, 0.8335], ["O", 0.4954, 0.0141, 0.8446], ["O", 0.0827, 0.7938, 0.9007], ["N", 0.3211, 0.6676, 0.6691], ["N", 0.1673, 0.8539, 0.6689], ["Zr", 0.9788, 0.4212, 0.7499], ["O", 0.6846, 0.8399, 0.9634], ["O", 0.4223, 0.5653, 0.8997], ["Zr", 0.2567, 0.5158, 0.9274], ["O", 0.1815, 0.5228, 0.725], ["O", 0.6176, 0.8151, 0.8426], ["O", 0.8299, 0.1595, 0.9634], ["O", 0.515, 0.0041, 0.6655], ["Zr", 0.1314, 0.5061, 0.8197], ["Zr", 0.6831, 0.863, 0.7569], ["N", 0.3357, 0.8316, 0.7266], ["N", 0.6474, 0.3141, 0.6674], ["O", 0.0086, 0.2464, 0.7272], ["O", 0.0365, 0.4157, 0.9107], ["O", 0.8457, 0.1591, 0.8493], ["N", 0.7921, 0.3147, 0.7219], ["O", 0.3176, 0.5071, 0.7886], ["O", 0.1841, 0.3085, 0.8989], ["O", 0.9996, 0.0144, 0.9623], ["O", 0.8454, 0.6677, 0.9644], ["Ti", 0.6728, 0.1634, 0.6968], ["O", 0.0107, 0.0096, 0.903], ["Zr", 0.3132, 0.4789, 0.6945], ["Zr", 0.2834, 0.8234, 0.8686], ["Zr", 0.477, 0.1318, 0.9285], ["N", 0.199, 0.004, 0.7387], ["O", 0.2256, 0.6768, 0.9089], ["O", 0.5056, 0.0219, 0.9624], ["O", 0.1369, 0.3312, 0.8433], ["Ti", 0.4959, 0.6837, 0.8159], ["Zr", 0.3673, 0.3494, 0.8712], ["N", 0.1464, 0.3269, 0.6674], ["O", 0.0077, 0.0227, 0.6692], ["O", 0.6507, 0.4781, 0.7169]]}, "definitions": "The barrier for holes is the channel's valence edge less the insulator's, and that for electrons is the insulator's conduction edge less the channel's. By our own rule, the glass's valence edge passes over one filled level for every 20 anions, which in oxides usually puts it 0.2 to 0.7 eV under the highest, and with nitrogen can put it further. Its conduction edge passes over up to as many empty levels that are spread over fewer than ten atoms.", "run_times": ["r²SCAN and HSE06 on the channel's crystal (8 atoms): 8 s on 16 vCPUs (Intel Xeon).", "melt, quench and vibrations of the glass with PET-MAD, 6 runs (99 atoms): 643 to 735 s each on 4 vCPUs (Intel Xeon).", "r²SCAN relaxation of the glass in the DFT code, 6 runs (99 atoms): 232 to 720 s each on 16 vCPUs (Intel Xeon).", "levels of the glass in the DFT code, once with HSE06 and twice with dielectric-dependent PBE0, 6 runs (99 atoms): 301 to 683 s each on 16 vCPUs (Intel Xeon).", "melt and quench of the insulator on the channel with PET-MAD, 10 runs (277 atoms): 645 to 2,069 s each on 16 vCPUs (AMD EPYC, Intel Xeon).", "r²SCAN relaxation of the stack in the DFT code, 10 runs (373 atoms): 207 to 551 s each on 16 vCPUs (Intel Xeon)."]}